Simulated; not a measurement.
{"formula": "CsCuHg2Cl8", "space_group": "P-1", "property": "Bader charges", "method": {"name": "r²SCAN+rVV10, with Bader's analysis of the density", "program": "our DFT code", "known_error": "In our tests on over 100 crystals, our DFT code's and VASP's mean charges of an element differed by 0.01 e in the median, and by about 0.3 e at most, in perchlorates, where our DFT code's match a calculation with all the electrons."}, "notes": ["A Bader charge is not an oxidation state: in a salt it's usually smaller, and in an alloy it also counts how the atoms share the space.", "Our own script averages the atoms' charges, and gives any maximum of the density on a bond between two like atoms of a non-metal or metalloid to those atoms.", "The values leave out spin–orbit coupling.", "The remaining notes are on the crystal's structure and ground state.", "r²SCAN binds monovalent Cu in halides too weakly against divalent Cu and the metal, by 0.3 to 0.5 eV for each Cu atom in our tests against measurement. So it makes the real CuCl, CuBr and CuI unstable, and halides with less Cu too stable."], "caution": "The crystal's structure or ground state is in some doubt; see the notes after the results.", "values": {"mean_charges_e": {"Cs": 0.89, "Cu": 1.03, "Hg": 0.9, "Cl": -0.46}, "mean_basin_volumes_Å3": {"Cs": 36.4, "Cu": 10.8, "Hg": 23.9, "Cl": 29.7}}, "structure": {"cell": {"a": 5.807, "b": 7.187, "c": 8.797, "alpha": 72.45, "beta": 79.89, "gamma": 94.74}, "sites": [["Cs", "1a", 0, 0, 0], ["Cu", "1b", 0, 0, 0.5], ["Hg", "2i", 0.306, 0.5309, 0.3263], ["Cl", "2i", 0.0793, 0.7687, 0.7013], ["Cl", "2i", 0.3204, 0.9786, 0.3415], ["Cl", "2i", 0.2114, 0.3413, 0.6028], ["Cl", "2i", 0.5622, 0.2926, 0.9466]], "relaxed_in": "r²SCAN+rVV10", "starting_structure": "a calculated one from the Alexandria database"}, "ground_state": {"method": "r²SCAN+rVV10", "program": "our DFT code", "energy_above_hull_meV_per_atom": 52, "magnetic_order": "none"}, "notes_on_the_results": {"notes": ["The basins leave out 2% of the cell, where the density is under 0.001 electrons per bohr³.", "The remaining notes are on the crystal's structure and ground state.", "The crystal's relaxation moved far from the starting structure.", "The crystal's strongest bonds, judged by their lengths, formed layers before its relaxation, and now form a three-dimensional network.", "Started from a learned potential's guess instead, DFT relaxes the crystal into another form, with space group P-1 and 27.36 Å³ per atom, which is 18 meV per atom lower, and which the energy above the hull doesn't count.", "At its size, the gap in r²SCAN+rVV10 is typically 20 to 40% too narrow, by our tests, and can be under half the real one."]}, "run_times": {"this_property": ["Our DFT code, r²SCAN+rVV10 single point with Bader charges (12 atoms, 140 k-points): 12 s on 16 vCPUs (AMD EPYC)."]}}